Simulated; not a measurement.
{"material": "Ir(111) on Ti-ended TiB₂(0001) (aluminium diboride structure)", "family": "metal films on borides", "design": {"metal": "Ir(111)", "substrate": "TiB2(0001):Ti"}, "interface": "Ir(111) on Ti-ended TiB₂(0001) (aluminium diboride structure)", "metal_structure": "fcc", "model": "A clean film on a clean face, at 0 K. It is strained to a common cell with at least six of its atoms to a layer, and never to a smaller one or a multiple of that, even where the two lattices match, so it usually meets the face at many different sites. The work of adhesion is the work to part them, or twice the metal's surface energy if that is less. The contact angle follows from it by the Young–Dupré equation.", "method": "r²SCAN+rVV10 with PAW at 450 eV, in the DFT code. The learned potential PET-MAD searched for the face's reconstruction and the film's placing, and DFT relaxed the lowest that it found, with the ceramic's lower half held and the film's outer layers rigid. There is no dipole correction. Each material's crystal and surface energy, and an insulator's band edges, were calculated once beforehand, and aren't among this design's timed runs.", "check_against_measurements": {"summary": "The work of adhesion was compared with published wetting, mostly read at second hand (Samsonov 1973, Passerone 2006 and 2007, and others). Nearly all is of liquid drops, whose works were divided by 0.78, the median ratio of the liquids' measured tensions to the calculated surface energies. On 18 pairs, changes were 1.21 J/m² off, against 1.36 for predicting none. All 18 were calculated to wet fully, though 13 were measured at over 90°, perhaps on oxidised faces. Each value is then twice the metal's surface energy, whatever the substrate. With one disputed pair, Cu on TiB₂, the method is no better than predicting no change. The height is unchecked. Those pairs are all on TiB₂, ZrB₂ and HfB₂, so the other borides are unchecked, as are films of Sb, Bi and compounds.", "properties": {"work of adhesion": {"bar": "missed, with an error in a change of 1.21 J/m² where at most 0.45 was allowed, and 55% of signs right where 80% were needed", "least_change_taken_as_resolved": "1.3 J/m²"}}}, "work_of_adhesion_J_per_m2": 5.81, "work_to_part_J_per_m2": 6.49, "work_to_part_before_sides_relax_J_per_m2": 6.71, "work_to_part_by_PET_MAD_J_per_m2": 5.98, "given_back_as_sides_relax_J_per_m2": {"film": 0.17, "ceramic": 0.05}, "contact_angle_degrees": 0, "metal_surface_energy_J_per_m2": 2.91, "ceramic_surface_energy_mean_of_both_faces_J_per_m2": 4.68, "first_layer_above_highest_ceramic_atom_angstrom": 2.23, "first_layer_to_nearest_ceramic_atom": {"Ir–Ti": {"least_angstrom": 2.43, "mean_angstrom": 2.54, "film_atoms": 9, "film_atoms_near_the_least": 9, "near_means_within_angstrom": 0.35}, "Ir–B": {"least_angstrom": 3.8, "mean_angstrom": 3.89, "film_atoms": 9, "film_atoms_near_the_least": 9, "near_means_within_angstrom": 0.35}}, "in_the_top_angstrom_of_a_cell_of_the_bare_face": "1 Ti", "area_angstrom2": 55.4, "film_principal_strains": [-0.0168, -0.0168], "angle_as_laid_between_film_shortest_in_plane_bond_and_face_shortest_repeat_degrees": 19.1, "k_mesh": [4, 4, 1], "structure_relaxed_by_PET_MAD": {"cell_angstrom": [[-7.556, 2.618, 0.0], [-6.045, -5.235, 0.0], [0.0, 0.0, 27.909]], "elements": ["Ti", "Ti", "Ti", "Ti", "Ti", "Ti", "Ti", "B", "B", "B", "B", "B", "B", "B", "B", "B", "B", "B", "B", "B", "B", "Ti", "Ti", "Ti", "Ti", "Ti", "Ti", "Ti", "B", "B", "B", "B", "B", "B", "B", "B", "B", "B", "B", "B", "B", "B", "Ti", "Ti", "Ti", "Ti", "Ti", "Ti", "Ti", "B", "B", "B", "B", "B", "B", "B", "B", "B", "B", "B", "B", "B", "B", "Ir", "Ir", "Ir", "Ir", "Ir", "Ir", "Ir", "Ir", "Ir", "Ir", "Ir", "Ir", "Ir", "Ir", "Ir", "Ir", "Ir", "Ir", "Ir", "Ir", "Ir", "Ir", "Ir", "Ir", "Ir", "Ir", "Ir", "Ir", "Ir", "Ir", "Ir", "Ir", "Ir", "Ir", "Ir", "Ir"], "positions_angstrom": [[-10.557, -2.589, 13.471], [-9.049, -0.094, 13.479], [-7.544, -2.643, 13.471], [-5.968, 0.046, 13.474], [-4.536, -2.619, 13.456], [-3.062, -0.008, 13.471], [-7.632, 2.674, 13.476], [-4.534, 0.884, 11.861], [-9.058, -1.75, 11.861], [-7.568, -4.368, 11.864], [-6.038, -1.738, 11.887], [-12.099, -1.741, 11.886], [-3.019, -1.756, 11.89], [-7.554, 0.876, 11.912], [-9.069, -3.491, 11.882], [-7.539, -0.871, 11.892], [-6.05, -3.487, 11.861], [-4.53, -0.872, 11.861], [-10.578, -0.877, 11.865], [-1.518, -0.886, 11.899], [-6.052, 1.76, 11.897], [-10.58, -2.616, 10.261], [-9.062, 0.001, 10.265], [-7.555, -2.616, 10.261], [-6.047, 0.006, 10.265], [-4.533, -2.617, 10.26], [-3.021, -0.002, 10.261], [-0.003, -0.003, 10.266], [-4.534, 0.872, 8.652], [-9.068, -1.745, 8.652], [-7.556, -4.363, 8.652], [-6.045, -1.745, 8.652], [-12.09, -1.745, 8.652], [-3.022, -1.745, 8.652], [-7.556, 0.872, 8.652], [-9.068, -3.49, 8.652], [-7.556, -0.872, 8.652], [-6.045, -3.49, 8.652], [-4.534, -0.872, 8.652], [-10.579, -0.872, 8.652], [-1.511, -0.872, 8.652], [-6.045, 1.745, 8.652], [-10.579, -2.618, 6.996], [-9.068, 0.0, 6.996], [-7.556, -2.618, 6.996], [-6.045, 0.0, 6.996], [-4.534, -2.618, 6.996], [-3.022, 0.0, 6.996], [0.0, 0.0, 6.996], [-4.534, 0.872, 5.5], [-9.068, -1.745, 5.5], [-7.556, -4.363, 5.5], [-6.045, -1.745, 5.5], [-12.09, -1.745, 5.5], [-3.022, -1.745, 5.5], [-7.556, 0.872, 5.5], [-9.068, -3.49, 5.5], [-7.556, -0.873, 5.5], [-6.045, -3.49, 5.5], [-4.534, -0.873, 5.5], [-10.579, -0.873, 5.5], [-1.511, -0.873, 5.5], [-6.045, 1.745, 5.5], [-17.723, -3.809, 15.605], [-15.625, -2.025, 15.659], [-19.689, -5.568, 15.599], [-15.206, -4.612, 15.808], [-13.114, -2.966, 15.816], [-17.197, -6.408, 15.617], [-20.278, -2.979, 15.782], [-18.202, -1.252, 15.638], [-22.29, -4.649, 15.64], [-19.215, -4.112, 17.972], [-17.175, -2.349, 17.978], [-21.235, -5.822, 17.98], [-16.71, -4.962, 17.978], [-14.663, -3.196, 18.013], [-18.691, -6.712, 17.976], [-21.767, -3.228, 18.008], [-19.694, -1.514, 18.007], [-23.753, -4.989, 17.978], [-20.722, -4.389, 20.196], [-18.707, -2.644, 20.196], [-16.692, -0.899, 20.196], [-18.204, -5.262, 20.196], [-16.189, -3.517, 20.196], [-14.174, -1.772, 20.196], [-15.685, -6.134, 20.196], [-13.67, -4.389, 20.196], [-11.655, -2.644, 20.196], [-17.7, -3.808, 22.409], [-15.685, -2.063, 22.409], [-19.715, -5.553, 22.409], [-15.181, -4.68, 22.409], [-13.166, -2.935, 22.409], [-17.196, -6.425, 22.409], [-20.219, -2.935, 22.409], [-18.204, -1.19, 22.409], [-22.234, -4.68, 22.409]]}, "structure_relaxed_by_DFT": {"cell_angstrom": [[-7.556, 2.618, 0.0], [-6.045, -5.235, 0.0], [0.0, 0.0, 27.909]], "elements": ["Ti", "Ti", "Ti", "Ti", "Ti", "Ti", "Ti", "B", "B", "B", "B", "B", "B", "B", "B", "B", "B", "B", "B", "B", "B", "Ti", "Ti", "Ti", "Ti", "Ti", "Ti", "Ti", "B", "B", "B", "B", "B", "B", "B", "B", "B", "B", "B", "B", "B", "B", "Ti", "Ti", "Ti", "Ti", "Ti", "Ti", "Ti", "B", "B", "B", "B", "B", "B", "B", "B", "B", "B", "B", "B", "B", "B", "Ir", "Ir", "Ir", "Ir", "Ir", "Ir", "Ir", "Ir", "Ir", "Ir", "Ir", "Ir", "Ir", "Ir", "Ir", "Ir", "Ir", "Ir", "Ir", "Ir", "Ir", "Ir", "Ir", "Ir", "Ir", "Ir", "Ir", "Ir", "Ir", "Ir", "Ir", "Ir", "Ir", "Ir", "Ir", "Ir"], "positions_angstrom": [[-10.57, -2.599, 13.46], [-9.065, -0.086, 13.455], [-7.548, -2.632, 13.463], [-5.975, 0.036, 13.455], [-4.54, -2.62, 13.432], [-3.052, -0.011, 13.462], [-7.624, 2.671, 13.453], [-4.534, 0.878, 11.868], [-9.064, -1.752, 11.868], [-7.566, -4.364, 11.871], [-6.042, -1.739, 11.887], [-12.098, -1.744, 11.887], [-3.02, -1.753, 11.889], [-7.558, 0.873, 11.907], [-9.07, -3.492, 11.886], [-7.548, -0.872, 11.892], [-6.052, -3.484, 11.866], [-4.529, -0.872, 11.866], [-10.581, -0.879, 11.869], [-1.516, -0.881, 11.896], [-6.052, 1.753, 11.895], [-10.58, -2.619, 10.267], [-9.067, 0.002, 10.273], [-7.558, -2.617, 10.267], [-6.048, 0.0, 10.272], [-4.534, -2.618, 10.265], [-3.022, -0.0, 10.267], [-0.0, -0.003, 10.274], [-4.534, 0.872, 8.652], [-9.068, -1.745, 8.652], [-7.556, -4.363, 8.652], [-6.045, -1.745, 8.652], [-12.09, -1.745, 8.652], [-3.022, -1.745, 8.652], [-7.556, 0.872, 8.652], [-9.068, -3.49, 8.652], [-7.556, -0.872, 8.652], [-6.045, -3.49, 8.652], [-4.534, -0.872, 8.652], [-10.579, -0.872, 8.652], [-1.511, -0.872, 8.652], [-6.045, 1.745, 8.652], [-10.579, -2.618, 6.996], [-9.068, 0.0, 6.996], [-7.556, -2.618, 6.996], [-6.045, 0.0, 6.996], [-4.534, -2.618, 6.996], [-3.022, 0.0, 6.996], [0.0, 0.0, 6.996], [-4.534, 0.872, 5.5], [-9.068, -1.745, 5.5], [-7.556, -4.363, 5.5], [-6.045, -1.745, 5.5], [-12.09, -1.745, 5.5], [-3.022, -1.745, 5.5], [-7.556, 0.872, 5.5], [-9.068, -3.49, 5.5], [-7.556, -0.873, 5.5], [-6.045, -3.49, 5.5], [-4.534, -0.873, 5.5], [-10.579, -0.873, 5.5], [-1.511, -0.873, 5.5], [-6.045, 1.745, 5.5], [-17.724, -3.812, 15.632], [-15.631, -2.026, 15.686], [-19.68, -5.573, 15.628], [-15.185, -4.617, 15.778], [-13.114, -2.963, 15.782], [-17.186, -6.395, 15.632], [-20.262, -2.971, 15.762], [-18.188, -1.238, 15.674], [-22.276, -4.658, 15.676], [-19.212, -4.104, 17.963], [-17.174, -2.352, 17.971], [-21.23, -5.821, 17.972], [-16.698, -4.966, 17.966], [-14.661, -3.197, 17.994], [-18.696, -6.716, 17.969], [-21.761, -3.224, 17.988], [-19.697, -1.509, 17.99], [-23.754, -4.984, 17.974], [-20.718, -4.388, 20.186], [-18.703, -2.642, 20.186], [-16.688, -0.897, 20.186], [-18.199, -5.26, 20.186], [-16.184, -3.515, 20.186], [-14.169, -1.77, 20.186], [-15.68, -6.133, 20.186], [-13.665, -4.388, 20.186], [-11.65, -2.642, 20.186], [-17.695, -3.806, 22.4], [-15.68, -2.061, 22.4], [-19.71, -5.551, 22.4], [-15.177, -4.678, 22.4], [-13.162, -2.933, 22.4], [-17.192, -6.423, 22.4], [-20.214, -2.933, 22.4], [-18.199, -1.188, 22.4], [-22.229, -4.678, 22.4]]}, "work_of_adhesion_is_capped": "The calculated work to part is larger than the metal's own work of cohesion, so the work of adhesion is the latter. The work to part is the interface's, and a margin of under about 0.1 J/m² doesn't settle which would break first.", "run_times": ["search of a film's placings with PET-MAD (99 atoms): 44 s on 16 vCPUs (AMD EPYC).", "r²SCAN+rVV10 relaxation of a slab, 5 runs (36 to 99 atoms): 28 to 150 s each on 16 vCPUs (AMD EPYC)."]}